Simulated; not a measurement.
{"formula": "Ge2Sb2Te5", "space_group": "P-3m1", "property": "orbital make-up of the electronic states", "method": {"name": "r²SCAN+rVV10, with Löwdin's projections of the states", "program": "our DFT code", "known_error": "In our tests on 61 crystals, our DFT code and VASP agreed within 0.05 eV on a centre and 1 point on a share nine times in ten, but another choice of orbitals often changes a share by 10 to 60% of itself, and typically moves a centre by 0.1 eV, or by 0.3 for an early metal's d and 0.7 for a metal's p."}, "notes": ["Our DFT code projects the states on free atoms' orbitals, made orthogonal by Löwdin's method, and our own script averages over energy, so counts and shares are approximate.", "A shell's centre is the mean energy of the middle 80% of its filled states, over all its element's atoms, and its marks are the means around their 10% and 90% points. Its count includes its share of the bonds, so a formally empty shell has one too.", "Energies are from the valence-band top, and states are counted down to −17 eV. A shell may have gaps between its marks, so its centre is a mean and needn't be a level. Weight in a distant band can pull a mark far out, and the centre too.", "The shares of the highest filled and the lowest empty state are means over any states that are degenerate with them. Those within 0.3 eV can differ, since a flatter band nearby can outweigh that state.", "The rest of the states lies in shells that aren't named, such as most elements' outer s, or in no orbital, as between the atoms.", "These states are calculated without spin–orbit coupling, which would split Sb 5p and Te 5p, and could mix or swap the make-up of the band edges.", "The remaining notes are on the crystal's structure and ground state.", "A crystal with this formula and space group has been made, but this one began from another, predicted structure, and needn't have the same arrangement of atoms.", "Without spin–orbit coupling, a narrow gap in r²SCAN+rVV10 of a compound of Sb, Te, Hg or Tl can be too wide as well as too narrow.", "With spin–orbit coupling a gap in r²SCAN+rVV10 is usually too narrow, so it needn't be nearer the real one than the gap without."], "values": {"filled_shells": {"Ge 4s": {"electrons_per_atom": 1.9, "centre_eV": -7.59, "lower_mark_eV": -11.2, "upper_mark_eV": -1.4}, "Ge 4p": {"electrons_per_atom": 2.2, "centre_eV": null, "lower_mark_eV": null, "upper_mark_eV": -1.7}, "Sb 5s": {"electrons_per_atom": 1.9, "centre_eV": -9.27, "lower_mark_eV": -12.8, "upper_mark_eV": -2.4}, "Sb 5p": {"electrons_per_atom": 2.8, "centre_eV": -4.23, "lower_mark_eV": null, "upper_mark_eV": -2.1}, "Te 5s": {"electrons_per_atom": 1.8, "centre_eV": -11.5, "lower_mark_eV": -12.9, "upper_mark_eV": -7.0}, "Te 5p": {"electrons_per_atom": 4.2, "centre_eV": -3.04, "lower_mark_eV": -6.7, "upper_mark_eV": -1.0}}, "shares_within_0.3_eV_of_the_valence_band_top_percent": {"Te 5p": 69, "Sb 5s": 12, "Ge 4s": 6, "Ge 4p": 4, "Sb 5p": 4, "Te 5s": 2, "the rest": 3}, "shares_within_0.3_eV_of_the_conduction_band_bottom_percent": {"Ge 4p": 37, "Sb 5p": 35, "Te 5p": 19, "Te 5s": 4, "Sb 5s": 1, "the rest": 4}, "shares_of_the_highest_filled_state_percent": {"Te 5p": 72, "Sb 5s": 16, "Ge 4s": 8, "the rest": 4}, "shares_of_the_lowest_empty_state_percent": {"Ge 4p": 41, "Sb 5p": 40, "Te 5p": 9, "Te 5s": 6, "the rest": 3}}, "structure": {"cell": {"a": 4.245, "c": 17.226}, "sites": [["Ge", "2d", "1/3", "2/3", 0.0992], ["Sb", "2c", 0, 0, 0.3133], ["Te", "1a", 0, 0, 0], ["Te", "2d", "1/3", "2/3", 0.4125], ["Te", "2d", "1/3", "2/3", 0.8039]], "relaxed_in": "r²SCAN+rVV10", "starting_structure": "a calculated one from the Materials Project"}, "ground_state": {"method": "r²SCAN+rVV10", "program": "our DFT code", "energy_above_hull_meV_per_atom": 17, "magnetic_order": "none"}, "notes_on_the_results": {"notes": ["Part of Ge 4p lies far down, among the s bands, which pull its lower mark down to −10.8 eV, and can pull its centre too, which comes out at −4.08 eV, so neither is given as a value.", "Part of Sb 5p lies far down, among the s bands, which pull its lower mark down to −9.7 eV, so that isn't given as a value."]}, "run_times": {"this_property": ["Our DFT code, r²SCAN+rVV10 single point with density of states (9 atoms, 192 k-points, 900-point k-mesh for the density of states): 15 s on 16 vCPUs (AMD EPYC)."]}}